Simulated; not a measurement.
{"formula": "MgZrPtGa", "space_group": "F-43m", "property": "plasma frequency and Fermi velocity", "method": {"name": "r²SCAN", "program": "The DFT code and BoltzTraP2 26.3.1", "known_error": "In our tests on 28 metals, its plasma frequencies missed the measured ones by 13% in the median and were mostly too high, most of all in the magnets Fe and FeSn, at 1.7 and 2.6 times the measured."}, "notes": ["BoltzTraP2 interpolated the bands from 104 irreducible k-points. The sums over the Fermi surface are at 300 K, without spin–orbit coupling. The plasma frequency is Drude's, unscreened. All electrons are taken to have one mean free path λ, which isn't calculated. Correlations that make electrons heavier are left out."], "values": {"plasma_frequency_eV": 5.13, "rms_fermi_velocity_1e5_m_per_s": 7.17, "resistivity_times_mean_free_path_1e-16_ohm_m2": 13.6}, "structure": {"cell": {"a": 6.553}, "sites": [["Mg", "4a", 0, 0, 0], ["Zr", "4b", 0.5, 0.5, 0.5], ["Pt", "4c", 0.25, 0.25, 0.25], ["Ga", "4d", 0.75, 0.75, 0.75]], "relaxed_in": "r²SCAN", "starting_structure": "a calculated one from the Alexandria database"}, "ground_state": {"method": "r²SCAN", "program": "dft", "energy_above_hull_meV_per_atom": 117, "magnetic_order": "none"}, "notes_on_the_results": {"notes": ["On their own k-mesh, these sums have 0.34 states per eV and atom at the Fermi level."]}, "run_times": {"this_property": ["r²SCAN single point with band energies, 3 runs (4 atoms, 9×9×9 k-mesh): from 11 s (bands at 104 k-points) to 28 s (bands at 320 k-points) on 4 vCPUs (Intel Xeon), summing to 51 s.", "BoltzTraP2, band interpolation and Boltzmann transport, 2 runs (4 atoms, 2 bands): 7 s (45 irreducible k-points) and 8 s (104 irreducible k-points) on 4 vCPUs (Intel Xeon).", "Together these used 4.4 vCPU-minutes."]}}